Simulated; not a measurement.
{"formula": "TlGaSe2", "space_group": "C2/c", "property": "the band gap in LAK, TASK, mTASK or HLE17, semilocal stand-ins for a hybrid", "method": {"name": "a meta-GGA made for gaps, starting from the crystal as relaxed in r²SCAN+rVV10", "program": "VASP 6.6.1", "settings": {"functional": "HLE17"}, "run_in": "HLE17", "in_general": "Each meta-GGA is self-consistent on the ground state's structure and magnetic order, without spin–orbit coupling. Against measured gaps, our mean signed errors for s–p semiconductors and for insulators over 4.5 eV were: TASK +0.1 and −0.5 eV, mTASK +0.4 and +0.5, LAK −0.2 and −2.4, HLE17 −0.3 and −1.7, and r²SCAN −0.6 and −2.5. All were low for oxides with empty d shells, and TASK averaged −0.7 in oxides and fluorides. VASP gives the levels, and our own scripts find the band edges. Any check in GPAW calls Libxc through a wrapper of our own for LAK and HLE17, and makes some of its PAW files afresh.", "caveats": ["HLE17's authors scaled its exchange and correlation empirically, partly to match semiconductors' measured band gaps, and this crystal may have been among those used."]}, "structure": {"cell": {"a": 10.753, "b": 10.746, "c": 15.628, "beta": 100.84}, "sites": [["Tl", "8f", 0.0471, 0.2002, 0.391], ["Tl", "8f", 0.2165, 0.4426, 0.119], ["Ga", "8f", 0.0999, 0.1839, 0.6622], ["Ga", "8f", 0.1475, 0.4311, 0.8405], ["Se", "4e", 0, 0.4337, 0.25], ["Se", "4e", 0, 0.9546, 0.25], ["Se", "8f", 0.0499, 0.306, 0.9361], ["Se", "8f", 0.2045, 0.0632, 0.5667], ["Se", "8f", 0.2391, 0.1936, 0.2469]], "relaxed_in": "r²SCAN+rVV10", "starting_structure": "a measured one from the Crystallography Open Database"}, "values": {"band_gap_in_HLE17_in_eV": 1.84, "excess_of_the_least_direct_gap_over_the_band_gap_in_HLE17_in_eV": 0}, "notes_on_the_results": {"notes": ["Band gap in HLE17, by VASP, on the structure that r²SCAN+rVV10 gave: 1.84 eV, direct, at Γ.", "Band gap in r²SCAN+rVV10 itself, by our DFT code in the ground state: 1.52 eV, indirect, from Γ to a point near k = (0, 0.24, 0). Here k is in the reciprocal axes of the conventional cell."]}, "run_times": {"this_calculation": ["VASP, HLE17 ground state and band-edge search (32 atoms, 16 k-points): 67 min on 16 vCPUs (Intel Xeon)."]}}